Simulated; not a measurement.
{"film": "amorphous In–Ga oxide (In:Ga = 2:1)", "defect": "one added Cl", "series": "Added Cl atoms in amorphous In–Ga oxide (In:Ga = 2:1), from site to site", "method": "Plane-wave PAW DFT in our DFT code, at the one k-point (¼, ¼, ¼) and at the film's own fixed lattice. r²SCAN found the structures, with the middle of a smooth cutoff at 330 eV in the searches and then at 540 eV. HSE06, DD-PBE0 and HISS are single points at those structures, at 510 eV. DD-PBE0 has 1/ε∞ = 0.259 of exact exchange, by the film's calculated ε∞, and HISS is a double range-separated hybrid. An even number of electrons was relaxed without spin, and then tested for a lower magnetic state in r²SCAN, but not in the hybrids. \"HSE06, relaxed\" is no single point, but has each structure converged again in HSE06. At each charge DFT relaxed starting structures about the site. Where a first round of those gave a form of the wanted sort, with an even number of electrons, a learned potential proposed more. The lowest form of that sort was taken, which needn't be the lowest in the cell. Where hops were searched, it then settled, step by step, into any lower minimum that it reaches with its charge kept, either over less than 0.2 eV or, if that minimum is no hop away, by a way no higher than its lowest hop. The film wasn't annealed about it. Only the ion Cl⁻ was searched, between the film's atoms or in the place of an O that it pushes out. The first starts lay within about 3.5 Å of the chosen O, and were followed wherever they relaxed to. A formation energy has the Fermi level at the same method's conduction edge, counts Cl from ½Cl₂ at rest, and has Kumagai and Oba's correction for a charge's images. The edges are from a 2×2×2 mesh through Γ. Electrons that spread over more than a quarter of the atoms are the band's, and give no value. Atoms' charges and spins, lengths and harmonic wavenumbers are r²SCAN's, the last with all but the defect's own atoms held. A free energy adds the ideal gases, those atoms' modes and an O₂'s spin states, less the chosen O's three modes for each O of the film that those atoms include or replace, and no other change in the film's vibrations or edges. To see whether the glass itself had relaxed, each of r²SCAN's forms was undone and relaxed, which can miss a gain. A form one hop away wasn't, and may include one. It's the end of a hop that was recorded, and others may end lower. In, Ga and Zn count as bonded to O, F or N within 2.65, 2.35 and 2.5 Å, and to Cl within 0.35 more. Two anions are bonded within 2.1 Å, or 2.3 with Cl. A metal's count of O leaves out an added O₂. Its bond to O is broken or made if it passes that length by 0.15 Å on both sides. Coordinates are in Å from the middle of the defect's anions, or from the O that has most of a lone hole, as are a form's distances to the chosen site and to other forms. The film's change leaves out any atom that is added or taken out, with its bonds.", "film's_making": "The film is modelled by 8 cubic, periodic and stoichiometric cells of 180 atoms, with no surface and no hydrogen of their own. A learned potential cooled each from a melt, at 10 K/ps from 1,900 to 700 K, at no pressure. r²SCAN relaxed the cells to zero pressure, though a cube keeps a shear stress of about 1 GPa, and aged them: it put a vacancy (neutral, and +2) or a proton at each O, or a hydride beside each metal atom, relaxed, undid that and relaxed again, and kept any form that was over 0.04 eV lower with no O–O or metal–metal bond. A wider search can still find lower ones. A sputtered or ALD film isn't made so, and its structure may differ.", "known_errors": "At 30 sites of ten such defects in three compositions, r²SCAN's search was repeated with up to twice the starts and other random shakes. Of their 55 forms, 51 kept their energy within 0.05 eV. The other four differed by 0.3 to 0.5 eV (20 to 35% of r²SCAN's mean gap), two each way, so a search can miss a lower form. In cells four times as large, relaxed again in r²SCAN at the lower cutoff and with no new search, 55 formation energies moved by 0.13 eV, and 39 levels by 0.12 (root mean squares; both about 9% of that gap). Those of charged added O, of two holes and of two trapped electrons moved by up to 0.5. At the same structures, 16 r²SCAN levels differed in VASP by 0.04 eV, and 47 formation energies by 0.08 (root mean squares; 3 and 6% of that gap).", "lab_check": "No energy or level of this defect in an amorphous film was compared with a measurement, so those and their trends with composition are unchecked. In crystals, the enthalpies of making ZnCl₂, GaCl₃ and InCl₃ from their metals' oxides and Cl₂, with O₂ given off, were compared with measured ones, at 298 K and with r²SCAN's harmonic modes. HSE06's were 0.06 eV off for each Cl (a root mean square; 25% of these small enthalpies), within our bar of 0.2 eV, r²SCAN's 28%, DD-PBE0's 24% and HISS's 9%. HSE06's changes between metals were off by 12% of the measured changes, within our bar of 50%. None has dispersion, which would lower these open crystals, so errors may cancel there. HSE06's gap of amorphous InGaZnO₄ is 21% under measured ones, and DD-PBE0's and HISS's are 8 to 9% over.", "cell": {"atoms": "In48 Ga24 O108", "side_Å": 13.19, "film's_density_g/cm³": 6.44}, "site": "cell 3, site 81, an O that was chosen at random, apart from its cell's others", "cell's_gap_eV": {"r²SCAN": 1.37, "HSE06": 2.39, "DD-PBE0": 3.17, "HISS": 3.37, "HSE06, relaxed": 2.44}, "calculated_static_permittivity_in_the_correction": 14.8, "charges": [{"charge": "−1", "starting_structures": "63", "it_is": "a chloride ion", "its_anions": [{"atom": "Cl", "its_metals_(and_how_many_O_each_has)": "Ga at 2.57 Å (5 O), In at 2.77 Å (4 O), In at 2.95 Å (6 O)", "Bader_charge_e": -0.71}], "from_the_chosen_site_Å": 5.43, "film's_change": {"furthest_move": "O by 1.71 Å", "move_over_0.5_Å": "7 O, 2 Ga and 2 In", "bonds_broken": "5 In–O and 3 Ga–O", "bonds_made": "4 In–O and 5 Ga–O"}, "atoms_within_3.5_Å_xyz": "Cl 0.00 0.00 0.00; Ga 2.29 -1.16 0.00; In -2.00 -0.74 -1.76; O -2.76 0.38 -0.20; O 2.38 0.01 -1.54; O 0.13 0.22 2.85; In 0.64 1.22 -2.61; O 1.39 -2.54 -0.98; In -0.03 2.26 2.06; O 1.72 -2.01 1.64; In -1.61 -0.91 2.51; O -0.06 -0.81 -3.07; O -1.24 2.10 -2.06; Ga -2.38 2.20 -0.49; O -0.97 3.13 0.39; O -1.06 -2.72 1.59; In -0.33 -3.31 -0.15; O 1.65 2.73 1.01; In 2.93 1.73 -0.28; O 3.35 0.11 0.98", "its_own_atoms'_wavenumbers_cm⁻¹": [242, 212, 146], "formation_energy_eV": {"r²SCAN": -0.55, "HSE06": -0.54, "DD-PBE0": -0.92, "HISS": -1.31, "HSE06, relaxed": -0.55}, "of_which_the_images'_correction_in_r²SCAN_eV": 0.06, "to_add_for_a_free_energy_eV": {"against": "1 bar of Cl₂"}}], "notes": ["At charge −1, the film doesn't go back once the defect is undone, but in r²SCAN stays 0.05 eV over where it began."], "note_on_the_runs": "A run of rough relaxations has up to four, with the time of all and the steps of the longest.", "run_times": ["rough r²SCAN relaxations of a search, in our DFT code, 20 runs (180 to 181 atoms): 100 to 2,178 s each on 4 vCPUs (AMD EPYC, Intel Xeon).", "relaxations with a learned potential, and not DFT (181 atoms): 8 s on one shared H100.", "r²SCAN relaxation and single point, in our DFT code, 3 runs (180 to 181 atoms): 201 to 371 s each on 8 vCPUs (AMD EPYC, Intel Xeon).", "single points in HSE06, DD-PBE0, HISS, with the search for lower states, in our DFT code, 2 runs (180 to 181 atoms): 2,341 to 2,782 s each on 16 vCPUs (Intel Xeon).", "HSE06 relaxation and single point, in our DFT code, 2 runs (180 to 181 atoms): 962 to 1,305 s each on 16 vCPUs (Intel Xeon).", "r²SCAN force constants by finite differences, in our DFT code, 2 runs (180 to 181 atoms): 190 to 262 s each on 8 vCPUs (AMD EPYC).", "the molecule Cl₂ in each method, with its modes, in our DFT code (2 atoms): 129 s on 8 vCPUs (AMD EPYC).", "rough r²SCAN relaxations of a search, in our DFT code (180 atoms): 47 s on 8 vCPUs (AMD EPYC).", "single points in r²SCAN, HSE06, DD-PBE0, HISS, with the search for lower states, in our DFT code (180 atoms): 8,134 s on 32 vCPUs (Intel Xeon).", "single points in HSE06, with the search for lower states, in our DFT code (180 atoms): 44 s on one H100."]}